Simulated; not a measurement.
{"defect": "F in place of O", "place": "3.2 Å from the electrode's outer plane at interface 1, in the amorphous SiO₂", "stack": "amorphous SiO₂ between Mo(110) electrodes with 1.8 more O per nm²", "series": ["F in place of O, in a stack of amorphous SiO₂ between Mo(110) electrodes with 1.8 more O per nm², by its depth", "Impurities in place of O at interface 1, in a stack of amorphous SiO₂ between Mo(110) electrodes with 1.8 more O per nm², by the element", "F in place of O at the interface, for amorphous SiO₂ between electrodes, by the electrode"], "model": "The clean cell has 210 atoms and an area of 112 Å², with sides of 10.3 and 10.9 Å. It repeats the electrode and the oxide with no vacuum, so it's a shorted capacitor with two interfaces, whose outer planes of metal are 19.5 Å apart. The electrode is 5 atomic planes of bcc Mo(110). It has r²SCAN's lattice. The oxide has 2 O atoms beyond its formula for each interface. The learned potential PET-MAD melted the oxide and cooled it over 19 ps to its bulk's density, with springs that kept the electrode whole, the silica fully bonded and the layers from mixing. r²SCAN took the lowest of 2 such stacks, tried 14 local disturbances on it (none of the last round lowered it by over 0.06 eV), and relaxed its atoms and period. It is one model, and a real interface has many structures. A barrier comes from a straight line through the oxide's inner potentials, extended towards the metal, though in a glass they can bend. ", "method": "Plane-wave PAW DFT, with waves that fade out about a cutoff of 510 eV and end at 561, a shifted 2×2×1 k-mesh and 0.2 eV of Gaussian smearing, extrapolated to none. The meta-GGA r²SCAN relaxed all the atoms. The screened hybrid HSE06, the meta-GGA LAK and the GGA PBEsol are single points on its structures. Each functional's last run had a search for lower electronic states, and a free spin unless a note says otherwise. A hybrid gives the oxide the widest gap of these, and is the least suited to the metal. The learned potential PET-MAD relaxed 13 starts at this site. r²SCAN relaxed 3 of the resulting forms. Before r²SCAN's lowest form was chosen, another learned potential relaxed 64 distortions of the best so far, and r²SCAN relaxed 3 of the new forms that it gave. The lattice is the clean stack's. Every formation energy includes r²SCAN's step to a 4×4×1 mesh, which is −0.07 eV. The oxide's band edges are its bulk's in the same functional, lined up by the potential at its inner atoms. A glass's lie in the tails of its bands. The cell is neutral, so any charge on the defect comes from the electrodes, whose Fermi level sets it. Every value is for this cell's 8.9 × 10¹³ defects per cm², with no correction to a lone defect. Inside the oxide that density favours smaller charges, lowers a positive defect's levels and raises a negative one's. No value has vibrations or temperature.", "known_errors": "Against 10 measured barriers for electrons, in stacks with stoichiometric interfaces, HSE06 was 1.34 eV off on average (42% of their size), mostly too low. That failed our check, as it did no better between like cases than predicting no change. Against 8 measured barriers for electrons, in stacks with oxidised interfaces, HSE06 was 0.80 eV off on average (25% of their size), mostly too low. That failed our check, as it did no better between like cases than predicting no change. A defect's shift of the barrier had the measured sign in 9 of 9 cases in HSE06, as a median over sites, though 7 of those medians were under 0.1 eV. No formation energy or size of a shift was checked. Where this model's barriers differ from a real gate's, a defect inside the oxide can take another charge there, and its energy differs by about its charge times that. In r²SCAN, doubling the cell's area (at one k-point) lowered the formation energies of charged defects inside the oxide by 0.07 to 0.21 eV in HfO₂ (four cases, averaging 3.5% of their mean size) and by 0.4 to 0.5 eV in SiO₂ (three, 23%). It moved two in amorphous Al₂O₃ by −0.1 and +0.7 eV, the second of which had rebuilt the small cell's glass, and two at an interface by up to 0.06 eV. A harder search, from other random starts, agreed within 0.02 eV in 22 of 23 sampled cases, and lowered one O vacancy in a glass by 1.4 eV (23%). Both used only PET-MAD. Further starts from another learned potential lowered 5 of 50 cases by over 0.1 eV, by a median of 0.4 eV (19%) and up to 4.8, and the method says whether this case had those. No search annealed, so a lower form can still be missed, above all in a glass.", "notes": ["In r²SCAN O191 has left its site, 3.4 Å from the electrode's outer plane at interface 1, in the amorphous SiO₂, for a place 2.1 Å away and 2.2 Å from the electrode's outer plane at interface 1. So the values are of the defect together with that rearrangement.", "In r²SCAN the bonding also changed over 5 Å from the defect (Mo7–O154, Mo11–O122 and Mo78–O165), which is particular to this model, and the bands' shifts include that dipole."], "conventions": "A formation energy exchanges atoms with F₂ molecules and O₂ molecules. Edges and peaks count from the Fermi level, and the near atoms' places from the defect, with z rising through the oxide from interface 1 to 2. The barrier runs from the Fermi level to the oxide's conduction edge. The bands' shift fades towards a far electrode because the two are shorted. The barrier's shift follows that of the bands back to the nearer interface, and a positive one raises the electrode's effective work function. A peak is one in the density of Kohn–Sham states on the oxide's atoms near the defect, between −5 and +2.8 eV, and isn't a charge transition level. An orbital of both spins that lay wholly on those atoms would count as two states.", "the_site_in_the_clean_stack_in_r²SCAN": [{"atom": "O193", "bonds_angstrom": ["Si 1.63", "Mo 2.17", "Mo 2.19"], "bader_charge": -1.5}], "electron_barrier_of_the_clean_interface_eV": {"HSE06": 3.04, "LAK": 2.46, "r²SCAN": 2.7, "PBEsol": 2.35}, "agreement_of_the_functionals": {"formation_energy": "the same sign in all, with a spread of 0.41 eV, or 171% of its mean size", "shift_of_the_barrier": "the same sign in all, with a spread of 0.08 eV, or 25% of its mean size"}, "relaxed_structure": {"r²SCAN": {"bonds_angstrom": {"F211": {"Si175": 1.61}}, "new_bonds_between_host_atoms_angstrom": {"Mo7–O154": 2.26, "Mo11–O122": 2.47, "Mo72–Si175": 2.67, "Mo78–O191": 2.45, "Mo79–O191": 2.17}, "broken_bonds_angstrom": {"Mo78–O165": 2.82, "Si175–O191": 3.32}, "largest_move_of_a_host_atom_angstrom": {"within 5 Å": 2.15, "beyond": 0.6}, "near_atoms_angstrom": {"F211": [0.0, 0.0, 0.0], "Si175": [0.75, 1.36, -0.42], "O106": [2.04, 1.4, 0.6], "O190": [-0.18, 2.62, 0.18], "O139": [-2.08, -1.43, 1.6], "O108": [0.31, 0.3, 3.19], "O201": [-0.22, -3.27, 0.81], "Mo76": [0.45, -1.07, -3.2], "O185": [-3.2, 0.97, 0.88], "Mo72": [0.21, 1.71, -3.01], "Si161": [-0.99, 3.15, -1.13], "O152": [3.33, -0.97, 0.65], "Si150": [3.48, 0.67, 0.57], "Si133": [-1.78, -2.96, 1.12], "O120": [1.19, -2.28, 2.67], "Si96": [-3.41, -0.51, 1.5], "O117": [-3.24, 0.52, -1.96]}}}, "other_minima_without_the_electronic_search": {"r²SCAN": [{"eV_higher": 0.41, "bonded_to": "two Mo"}, {"eV_higher": 0.46, "bonded_to": "one Si"}, {"eV_higher": 0.56, "bonded_to": "three Mo"}, {"eV_higher": 0.83, "bonded_to": "one Si"}]}, "electrons": {"HSE06": {"oxide_edges_nearest_the_defect_in_the_clean_stack_eV": {"valence": -4.45, "conduction": 3.03}, "those_edges_as_the_layer_of_defects_shifts_them_eV": {"valence": -4.24, "conduction": 3.23}, "peaks_that_it_adds_in_that_gap": [{"eV": -3.29, "state": "filled", "states_on_the_near_atoms": 0.5, "mostly_on": ["Si175", "O190", "O106", "F211"]}], "bader_electrons_gained_by_the_electrode": -0.16, "bader_charges": {"F211": -0.9, "Si175": 2.24}, "their_changes_from_the_clean_stack": {"Si175": -1.05}, "spin_on_the_near_atoms_muB": 0.0, "shift_of_the_oxide's_bands_eV_by_distance_from_that_interface": {"4 Å": 0.2, "8 Å": 0.21, "10 Å": 0.14, "13 Å": 0.06, "16 Å": 0.04}}, "LAK": {"oxide_edges_nearest_the_defect_in_the_clean_stack_eV": {"valence": -3.77, "conduction": 2.45}, "those_edges_as_the_layer_of_defects_shifts_them_eV": {"valence": -3.57, "conduction": 2.65}, "peaks_that_it_adds_in_that_gap": [{"eV": -2.97, "state": "filled", "states_on_the_near_atoms": 0.6, "mostly_on": ["Si175", "O106", "O190", "F211"]}], "bader_electrons_gained_by_the_electrode": -0.21, "bader_charges": {"F211": -0.9, "Si175": 2.21}, "their_changes_from_the_clean_stack": {"Si175": -1.13}, "spin_on_the_near_atoms_muB": 0.0, "shift_of_the_oxide's_bands_eV_by_distance_from_that_interface": {"4 Å": 0.19, "8 Å": 0.2, "10 Å": 0.13, "13 Å": 0.06, "16 Å": 0.04}}, "r²SCAN": {"oxide_edges_nearest_the_defect_in_the_clean_stack_eV": {"valence": -3.67, "conduction": 2.69}, "those_edges_as_the_layer_of_defects_shifts_them_eV": {"valence": -3.49, "conduction": 2.88}, "peaks_that_it_adds_in_that_gap": [{"eV": -2.82, "state": "filled", "states_on_the_near_atoms": 0.6, "mostly_on": ["Si175", "O190", "O106", "F211"]}], "bader_electrons_gained_by_the_electrode": -0.17, "bader_charges": {"F211": -0.89, "Si175": 2.23}, "their_changes_from_the_clean_stack": {"Si175": -1.07}, "spin_on_the_near_atoms_muB": 0.0, "shift_of_the_oxide's_bands_eV_by_distance_from_that_interface": {"4 Å": 0.18, "8 Å": 0.18, "10 Å": 0.12, "13 Å": 0.06, "16 Å": 0.04}}, "PBEsol": {"oxide_edges_nearest_the_defect_in_the_clean_stack_eV": {"valence": -3.29, "conduction": 2.34}, "those_edges_as_the_layer_of_defects_shifts_them_eV": {"valence": -3.13, "conduction": 2.5}, "peaks_that_it_adds_in_that_gap": [{"eV": -2.21, "state": "filled", "states_on_the_near_atoms": 0.6, "mostly_on": ["Si175", "O190", "F211", "O106"]}], "bader_electrons_gained_by_the_electrode": -0.13, "bader_charges": {"F211": -0.87, "Si175": 2.21}, "their_changes_from_the_clean_stack": {"Si175": -1.0}, "spin_on_the_near_atoms_muB": 0.0, "shift_of_the_oxide's_bands_eV_by_distance_from_that_interface": {"4 Å": 0.15, "8 Å": 0.16, "10 Å": 0.1, "13 Å": 0.05, "16 Å": 0.03}}}, "run_times": ["search of the defect's forms with the learned potential PET-MAD (210 atoms): 143 s on 16 vCPUs (Intel Xeon).", "relaxation with r²SCAN, 8 runs (210 atoms): 91 to 356 s each on 16 vCPUs (AMD EPYC, Intel Xeon).", "single point with r²SCAN, 4 runs (210 atoms): 262 to 737 s each on 16 vCPUs (AMD EPYC).", "relaxations with a learned potential, and not DFT (210 atoms): 15 s on one shared H100.", "single point with HSE06, 2 runs (210 atoms): 191 to 228 s each on one H200.", "single point with LAK, 2 runs (210 atoms): 1,200 to 1,260 s each on 16 vCPUs (AMD EPYC).", "single point with PBEsol, 2 runs (210 atoms): 340 to 577 s each on 16 vCPUs (AMD EPYC)."]}